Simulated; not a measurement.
{"formula": "Au4Al", "space_group": "P2_13", "property": "vacancy", "of": {"defect": "Al vacancy", "charge": 0}, "method": {"name": "r²SCAN supercell, relaxed in a fixed cell", "program": "dft", "known_error": "In 25 pure metals the vacancy's energy was 0.3 eV from the measured one on average and up to 1.1 eV off; no alloy or metallic compound was checked, and of magnetic compounds only two oxides, whose O vacancies were 0.3 and 0.9 eV too high."}, "notes": ["It is in a supercell of 60 atoms that repeats every 9.9 Å.", "Its cell was run without spin, so no moment was looked for.", "In the compound the chemical potential of Al is at most its element's, and wherever it is lower, the vacancy costs less by as much.", "The values leave out spin–orbit coupling.", "The remaining notes are on the crystal's structure and ground state.", "The measured crystal that matches it was made under high pressure, and may be only metastable at normal pressure."], "values": {"formation_energy_with_its_atom_put_in_its_element_eV": 1.75, "the_same_with_no_atom_moved_eV": 1.9, "element_as": "fcc Al (space group Fm-3m)", "change_of_net_moment_muB": null}, "structure": {"cell": {"a": 6.977}, "sites": [["Au", "4a", 0.0666, 0.0666, 0.0666], ["Au", "12b", 0.0346, 0.8628, 0.6984], ["Al", "4a", 0.686, 0.686, 0.686]], "relaxed_in": "r²SCAN", "starting_structure": "a measured one from the Crystallography Open Database"}, "ground_state": {"method": "r²SCAN", "program": "dft", "energy_above_hull_meV_per_atom": 0, "magnetic_order": "none"}, "notes_on_the_results": {"notes": ["Relaxing moves the nearest atoms: 12 Au by between 0.12 Å inwards and 0.01 Å outwards.", "A learned potential (PET-OMat) gave DFT its first guess, and found no other low minimum by pushing the atoms around this vacancy."]}, "run_times": {"this_property": ["The learned potential PET-OMat, relaxations of a supercell with a vacancy (59 atoms, 1 defect position): 32 s on 16 vCPUs (Intel Xeon).", "r²SCAN relaxation in a fixed cell, 2 runs (18 k-points, 4 steps): 32 s (60 atoms) and 59 s (59 atoms) on 16 vCPUs (AMD EPYC).", "r²SCAN single point, 4 runs: from 29 s (59 atoms, 18 k-points) to 2.6 min (59 atoms, 144 k-points) on 16 vCPUs (AMD EPYC), summing to 5.8 min.", "r²SCAN single point (20 atoms, 54 k-points): 19 s on 4 vCPUs (AMD EPYC).", "Together these used 2.1 vCPU-hours.", "Its runs, timed or not, include those on the perfect crystal, but not any shared ones behind its element's energy."]}}